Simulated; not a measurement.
{"formula": "CuW0.5Mo0.5O4", "space_group": "P-1", "property": "random alloy", "of": {"alloy": "CuW1-xMoxO4", "x": 0.5}, "method": {"name": "r²SCAN on a special quasirandom cell of 96 atoms, at 0 K and without the entropy of mixing; the gap is HSE06's without spin–orbit coupling, from that cell's highest filled level to its lowest empty one", "program": "The DFT code, and icet 4.0 for the arrangement", "known_error": "In our tests on nine magnetic oxides of copper, HSE06's gap was always wider than the measured one, by 1.4 eV on average."}, "notes": ["The gap is that of one small arrangement, whose outermost levels may lie on a few atoms, so it can differ in a larger cell.", "In our tests two codes' mixing energies differed by up to 1.3 meV per atom, which here would be 0.03 eV in the interaction parameter.", "Without a U, r²SCAN's gap in a compound with moments on an open d shell can be several times too narrow, or missing.", "r²SCAN can choose the wrong magnetic order for an end member, or give one to a crystal that really has none.", "The formation energy is relative to fcc Cu, bcc Mo, bcc W and O₂ molecules."], "structure": {"cell": {"a": 4.729, "b": 4.864, "c": 5.875, "alpha": 88.12, "beta": 81.38, "gamma": 87.04}, "sites": [["Cu", "2i", 0.0087, 0.247, 0.3458], [{"W": 0.5, "Mo": 0.5}, "2i", 0.471, 0.2558, 0.8263], ["O", "2i", 0.235, 0.9032, 0.3803], ["O", "2i", 0.2483, 0.4306, 0.6478], ["O", "2i", 0.2818, 0.9511, 0.9101], ["O", "2i", 0.2869, 0.4275, 0.1216]], "relaxed_in": "r²SCAN", "starting_structure": "one between the relaxed CuWO4 and CuMoO4, both begun in the structure of CuWO4, which is a measured one from the Crystallography Open Database"}, "values": {"band_gap_eV": 3.3, "mixing_energy_meV_per_atom": 0.6, "interaction_parameter_eV_per_shared_site": 0.015, "formation_energy_eV_per_atom": -1.722, "net_spin_moment_μB_per_atom": 0.0, "mean_sizes_of_spin_moments_in_atomic_spheres_μB": {"Cu": 0.67, "O": 0.05}, "density_g_per_cm3": 6.66, "volume_Å3_per_atom": 11.12, "volume_above_vegards_law_percent": -0.1}, "ground_state": {"method": "r²SCAN", "program": "dft", "energy_above_hull_meV_per_atom": 1}, "notes_on_the_results": {"notes": ["The cell's spins were started in the antiferromagnetic order that was found for CuWO4. No other start was tried, so a lower state may exist, and a real alloy's spins may be disordered. The mixing energy is taken from each end member's own lowest state, which for CuMoO4 is antiferromagnetic.", "The structure is the supercell's average, in CuWO4's symmetry, and the atoms lie up to 0.04 Å from its sites. A learned potential took the relaxation's first steps, and DFT finished it."]}, "run_times": {"this_property": ["r²SCAN single point, 2 runs (12 atoms): 9 s (140 k-points, light settings) and 17 s (72 k-points, spin-polarised) on 4 vCPUs (AMD EPYC).", "r²SCAN single point, 25 runs (spin-polarised): from 7 s (12 atoms, 144 k-points, light settings) to 22 s (24 atoms, 160 k-points) on 16 vCPUs (AMD EPYC), summing to 5.2 min.", "r²SCAN relaxation, 3 runs (spin-polarised): from 12 s (24 atoms, 36 k-points, 6 steps) to 40 s (24 atoms, 160 k-points, 6 steps) on 16 vCPUs (AMD EPYC), summing to 69 s.", "r²SCAN single point with band energies, 3 runs (24 atoms, spin-polarised): from 12 s (24 k-points, bands at 16 k-points) to 42 s (160 k-points, bands at 155 k-points) on 16 vCPUs (AMD EPYC), summing to 82 s.", "r²SCAN+SOC single point with band energies (24 atoms, 24 k-points, bands at 16 k-points): 1.8 min on 16 vCPUs (AMD EPYC).", "The learned potential PET-MAD, first guess at the structure, which DFT may not use (12 atoms): 13 s on 4 vCPUs (Intel Xeon).", "r²SCAN single point, 2 runs (12 atoms): 23 s (144 k-points, light settings) and 33 s (72 k-points, spin-polarised) on 4 vCPUs (Intel Xeon).", "r²SCAN single point, 26 runs (spin-polarised): from 4 s (12 atoms, 144 k-points, light settings) to 11 min (96 atoms, 48 k-points) on 16 vCPUs, summing to 18 min.", "r²SCAN relaxation, 3 runs (spin-polarised, 7 steps): from 15 s (12 atoms, 144 k-points) to 3.0 min (96 atoms, 12 k-points) on 16 vCPUs (Intel Xeon), summing to 3.5 min.", "r²SCAN single point with band energies, 4 runs (spin-polarised): from 17 s (24 atoms, 160 k-points, bands at 31 k-points) to 19 min (96 atoms, 48 k-points, bands at 21 k-points) on 16 vCPUs, summing to 34 min.", "The learned potential PET-OMat, relaxations of the shaken end members, with the choice of their supercell (96 atoms): 61 s on 4 vCPUs (AMD EPYC).", "icet and the learned potential PET-OMat, search for a special quasirandom structure, and its relaxation to start DFT from (96 atoms): 95 s on 4 vCPUs (AMD EPYC).", "HSE06 single point with band energies (96 atoms, 8 k-points, bands at 1 k-point, spin-polarised): 8.2 min on 32 vCPUs (Intel Xeon).", "Together these used 22 vCPU-hours.", "Of these, the runs added for a random alloy's supercell (methods run: r²SCAN, a learned potential, HSE06) used 21 vCPU-hours.", "A calculation may also rest on runs that weren't added for it.", "Its runs, timed or not, include those on its pure end members."]}}